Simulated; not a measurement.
{"formula": "CsOsCl6", "space_group": "R-3m", "property": "refractive index and optical absorption", "method": {"name": "r²SCAN+rVV10 by independent particles, moved to HSE06's gap, without excitons, local fields, phonons or spin–orbit coupling", "program": "dft", "known_error": "We have no test on magnets, and in our tests on 54 other crystals with direct gaps over 1.2 eV, it missed the refractive index measured below the gap by 3% on average."}, "notes": ["In a magnet one shift for all transitions is crude, and those within an ion's own shell, which colour many such crystals, are missing. If p, d or f levels of Os form a band edge, spin–orbit coupling mixes them, which can brighten a weak or forbidden transition, though not one that parity forbids.", "Spin–orbit coupling, which is left out, may change the gap and this spectrum.", "The onsets share the error of HSE06's gap. In our one test on a magnet of a 4d or 5d metal HSE06's gap was about 2 eV wider than the measured one, and in 44 magnetic insulators of 3d metals it missed by 0.7 eV on average.", "The remaining notes are on the crystal's structure and ground state.", "Without a U, the gap in r²SCAN+rVV10 of a compound with moments on an open d shell can be several times too narrow.", "With spin–orbit coupling a gap in r²SCAN+rVV10 is usually too narrow, so it needn't be nearer the real one than the gap without.", "The magnetic orders were compared without spin–orbit coupling, which is strong on Os, and can change which is lowest.", "r²SCAN+rVV10 can choose the wrong magnetic order, or give one to a crystal that really has none."], "values": {"refractive_index_at_long_wavelengths": 2.1, "electronic_permittivity": 4.43, "refractive_index_at_589_nm": 2.46, "refractive_index_at_589_nm_by_polarisation": {"across c": 2.49, "along c": 2.4}, "birefringence_at_long_wavelengths": 0.016, "birefringence_at_589_nm": 0.092, "abbe_number": null, "onset_of_direct_absorption_at_1_per_μm_eV": 2.29, "onset_above_band_gap_eV": 0.0, "onset_of_direct_absorption_at_10_per_μm_eV": 2.35, "direct_absorption_at_589_nm_per_μm": 0, "efficiency_of_an_ideal_solar_cell_0.5_μm_thick_by_direct_absorption_percent": 16.6}, "structure": {"cell": {"a": 9.516, "c": 8.663}, "sites": [["Cs", "3a", 0, 0, 0], ["Os", "3b", 0, 0, 0.5], ["Cl", "18h", 0.1141, 0.8859, 0.6542]], "relaxed_in": "r²SCAN+rVV10", "starting_structure": "a calculated one, made by putting other elements into a structure from the Materials Project or the Crystallography Open Database and relaxing it with the learned potential PET-OMat"}, "ground_state": {"method": "r²SCAN+rVV10", "program": "dft", "energy_above_hull_meV_per_atom": 24, "magnetic_order": "antiferromagnetic"}, "notes_on_the_results": {"notes": ["Every transition is moved up by 0.91 eV, which makes the least direct gap 2.29 eV, as in HSE06. That is also its band gap.", "The transition across r²SCAN+rVV10's least direct gap is forbidden or nearly so: its Kane energy 2|p|²/m is under 0.01 eV. No transition at that point up to 3.0 eV higher has a mean Kane energy of 1 eV. But absorption is strong just above that gap, so the transition across the least direct gap doesn't describe the edge.", "The polarisations' onsets lie close together: their spread, from where one reaches 1 per μm to where all do, is 0.02 eV.", "Up to 9 eV, the mean ε₂, smoothed by 0.1 eV, has peaks of 3.7 at 2.5 eV, 6.3 at 3.5 eV, 3.0 at 5.7 eV and 4.5 at 7.4 eV.", "The mean index doesn't rise from 656 nm to 486, where it is 2.33 and 1.75, so it has no Abbe number.", "Sunlight (AM1.5G) offers 9.2 mA/cm² above the band gap of 2.29 eV, of which a film 500 nm thick on a mirror, with no reflection at its front, absorbs 9.1. With only the radiative loss of a perfect absorber with that gap, a film's efficiency would be 16.6%.", "The remaining notes are on the crystal's structure and ground state.", "The crystal lies 24 meV per atom above another structure of this formula, one from OQMD in space group C2/c."]}, "run_times": {"this_property": ["HSE06 single point with band energies (16 atoms, 3×3×3 k-mesh, bands at 5 k-points, spin-polarised): 55 s on 16 vCPUs (AMD EPYC).", "r²SCAN+rVV10 single point with independent-particle optics (16 atoms, 80 k-points, 158 bands, k·p interpolation between the k-points, spin-polarised): 40 s on 16 vCPUs (AMD EPYC).", "r²SCAN+rVV10 single point with independent-particle optics (16 atoms, 80 k-points, 1 k-point for the optics, 35 empty bands, spin-polarised): 21 s on 16 vCPUs (Intel Xeon).", "Together these used 31 vCPU-minutes."]}}